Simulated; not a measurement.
{"formula": "Rb4CoO4", "space_group": "P-1", "property": "effective masses", "method": {"name": "r²SCAN+U without spin–orbit coupling or phonons, as the bare bands' conductivity masses, averaged over each edge's carriers at 300 K", "program": "The DFT code and BoltzTraP2 26.3.1"}, "notes": ["A carrier's mass is the harmonic mean over directions.", "The distance to the next band is the least at one k-point, among the states within 0.1 eV of the edge.", "The moments are held in their order, which a real crystal may have lost at 300 K. Another order, even of nearly the same energy, can halve or double a heavy mass.", "Values are capped at 50 mₑ. A heavier mass is only rough, and the interpolation's noise can make it far too light.", "These masses can depend strongly on the U, and with the same U two codes differed by a quarter in one of our tests. Real carriers in such a crystal may hop as small polarons, which are left out.", "The remaining notes are on the crystal's structure and ground state.", "In our tests on oxides, the gap in r²SCAN with a U missed measured ones by 0.5 eV on average, and was about as often too wide as too narrow.", "r²SCAN+U can choose the wrong magnetic order, or give one to a crystal that really has none."], "caution": "Some of these results are doubtful; see the notes after them.", "values": {"electron_mass_mₑ": "over 50", "electron_masses_by_direction_mₑ": {"at 15° from [11−1]": "over 50", "at 6° from [111]": "over 50", "at 5° from [1−10]": "over 50"}, "electron_density_of_states_mass_mₑ": 17, "effective_density_of_conduction_states_at_300_K_per_cm3": 1.8e+21, "distance_to_the_next_conduction_band_of_its_spin_eV": 0.0, "hole_mass_mₑ": 36, "hole_masses_by_direction_mₑ": {"at 12° from [1−10]": 20, "at 21° from [111]": 46, "at 11° from [01−1]": "over 50"}, "hole_density_of_states_mass_mₑ": 13, "effective_density_of_valence_states_at_300_K_per_cm3": 1.1e+21, "distance_to_the_next_valence_band_of_its_spin_eV": 0.0}, "structure": {"cell": {"a": 6.844, "b": 6.834, "c": 9.343, "alpha": 74.01, "beta": 83.42, "gamma": 63.87}, "sites": [["Rb", "2i", 0.2515, 0.4228, 0.1374], ["Rb", "2i", 0.3002, 0.2641, 0.542], ["Rb", "2i", 0.1787, 0.881, 0.3624], ["Rb", "2i", 0.268, 0.0057, 0.9335], ["Co", "2i", 0.2322, 0.6361, 0.7545], ["O", "2i", 0.0558, 0.7612, 0.896], ["O", "2i", 0.0472, 0.6492, 0.6244], ["O", "2i", 0.4346, 0.3506, 0.8277], ["O", "2i", 0.3565, 0.8234, 0.6629]], "relaxed_in": "r²SCAN+U (U = 2.3 eV on Co)", "starting_structure": "a calculated one from the Open Quantum Materials Database"}, "ground_state": {"method": "r²SCAN+U", "program": "dft", "energy_above_hull_meV_per_atom": 0, "magnetic_order": "antiferromagnetic"}, "notes_on_the_results": {"notes": ["Electrons: 55 mₑ at 15° from [11−1], 81 at 6° from [111] and 170 at 5° from [1−10], with a harmonic mean of 83. Their density-of-states mass, with all bands and valleys, is 17.3 mₑ. At the edge's own wavevector, the next band of its spin lies 0.06 eV higher. Among the states within 0.1 eV of the edge, that vertical distance falls to zero.", "Holes: 20.2 mₑ at 12° from [1−10], 46.4 at 21° from [111] and 89 at 11° from [01−1], with a harmonic mean of 36.4. Their density-of-states mass, with all bands and valleys, is 12.7 mₑ. At the edge's own wavevector, the next band of its spin lies 0.07 eV lower. Among the states within 0.1 eV of the edge, that vertical distance falls to zero.", "The magnetic cell is twice as large as the crystal's primitive cell. That folds the bands, so the next band can be the same one, brought from another wavevector.", "The remaining notes are on the crystal's structure and ground state.", "The crystal's relaxation moved far from the starting structure."], "on_the_method": {"known_error": "We have no test on magnets or on bands as narrow as its electrons' and holes', whose masses depend strongly on the functional and the U, and whose real carriers often hop as small polarons."}}, "run_times": {"this_property": ["r²SCAN+U single point with band energies, 4 runs (36 atoms, 60 k-points, spin-polarised): from 98 s (bands at 37 k-points) to 4.0 min (bands at 320 k-points) on 16 vCPUs (Intel Xeon), summing to 11 min.", "BoltzTraP2, band interpolation and Boltzmann transport (36 atoms, 34 bands, 71 irreducible k-points): 8 s on 4 vCPUs (AMD EPYC).", "Together these used 2.9 vCPU-hours."]}}